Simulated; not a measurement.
{"formula": "LiBi3O4Br2", "space_group": "Amm2", "property": "orbital make-up of the electronic states", "method": {"name": "r²SCAN, with Löwdin's projections of the states", "program": "our DFT code", "known_error": "In our tests on 61 crystals, our DFT code and VASP agreed within 0.05 eV on a centre and 1 point on a share nine times in ten, but another choice of orbitals often changes a share by 10 to 60% of itself, and typically moves a centre by 0.1 eV, or by 0.3 for an early metal's d and 0.7 for a metal's p."}, "notes": ["Our DFT code projects the states on free atoms' orbitals, made orthogonal by Löwdin's method, and our own script averages over energy, so counts and shares are approximate.", "A shell's centre is the mean energy of the middle 80% of its filled states, over all its element's atoms, and its marks are the means around their 10% and 90% points. Its count includes its share of the bonds, so a formally empty shell has one too.", "What a shell has below the lowest energy that is counted, as in the 2s bands of N, O and F, is left out, so its count can be short.", "Energies are from the valence-band top, and states are counted down to −12 eV, or −17 for Bi 6s. A shell may have gaps between its marks, so its centre is a mean and needn't be a level. Weight in a distant band can pull a mark far out, and the centre too.", "The shares of the highest filled and the lowest empty state are means over any states that are degenerate with them. Those within 0.3 eV can differ, since a flatter band nearby can outweigh that state.", "The rest of the states lies in shells that aren't named, such as most elements' outer s, or in no orbital, as between the atoms. Most metals' empty p shells aren't projected on, so their neighbours' counts and shares take in part of that weight.", "These states are calculated without spin–orbit coupling, which would split Bi 6p and Br 4p.", "The remaining notes are on the crystal's structure and ground state.", "With spin–orbit coupling a gap in r²SCAN is usually too narrow, so it needn't be nearer the real one than the gap without."], "structure": {"cell": {"a": 5.504, "b": 5.509, "c": 12.66}, "sites": [["Li", "2a", 0, 0, 0], ["Bi", "2a", 0, 0, 0.3612], ["Bi", "2b", 0.5, 0, 0.5428], ["Bi", "2b", 0.5, 0, 0.8637], ["O", "8f", 0.2531, 0.2463, 0.4517], ["Br", "2a", 0, 0, 0.7105], ["Br", "2b", 0.5, 0, 0.2019]], "relaxed_in": "r²SCAN", "starting_structure": "a calculated one from the Materials Project"}, "values": {"filled_shells": {"Bi 6s": {"electrons_per_atom": 1.7, "centre_eV": -8.3, "lower_mark_eV": -10.0, "upper_mark_eV": -1.0}, "Bi 6p": {"electrons_per_atom": 1.4, "centre_eV": -3.3, "lower_mark_eV": -4.7, "upper_mark_eV": -1.3}, "O 2p": {"electrons_per_atom": 5.0, "centre_eV": -2.47, "lower_mark_eV": -5.6, "upper_mark_eV": -0.8}, "Br 4p": {"electrons_per_atom": 5.5, "centre_eV": -1.33, "lower_mark_eV": -3.1, "upper_mark_eV": -0.5}}, "shares_within_0.3_eV_of_the_valence_band_top_percent": {"O 2p": 40, "Br 4p": 39, "Bi 6s": 15, "Bi 6p": 4, "the rest": 2}, "shares_within_0.3_eV_of_the_conduction_band_bottom_percent": {"Bi 6p": 74, "O 2p": 5, "Bi 6s": 4, "Br 4p": 3, "the rest": 14}, "shares_of_the_highest_filled_state_percent": {"O 2p": 40, "Br 4p": 37, "Bi 6s": 18, "Bi 6p": 5, "the rest": 1}, "shares_of_the_lowest_empty_state_percent": {"Bi 6p": 76, "Bi 6s": 6, "O 2p": 4, "Br 4p": 1, "the rest": 12}}, "ground_state": {"method": "r²SCAN", "program": "our DFT code", "energy_above_hull_meV_per_atom": 0, "magnetic_order": "none"}, "notes_on_the_results": {"notes": ["The remaining notes are on the crystal's structure and ground state.", "Without spin–orbit coupling, a wide gap in r²SCAN of an oxide of Bi is typically within about 10% of the measured edge of absorption."]}, "run_times": {"this_property": ["Our DFT code, r²SCAN single point with density of states (10 atoms, 5×5×5 k-mesh, 1,210-point k-mesh for the density of states): 19 s on 16 vCPUs (AMD EPYC)."]}}